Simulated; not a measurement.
{"formula": "WMo3Fe8", "space_group": "P3m1", "property": "relaxed structure and formation energy", "method": {"name": "r²SCAN", "program": "dft", "known_error": "On magnetic metals in our tests, it missed measured formation enthalpies by 0.08 eV per atom and volumes by 2% on average. Its competing phases and elements may have used any of our builds. Put on one zero, their energies agreed within 0.13 meV per atom in nine of ten, but about one magnetic run in fifty ended in another state."}, "notes": ["A learned potential took the relaxation's first steps, and DFT finished it. No distortion of lower symmetry was looked for, except any that an order of spins or orbitals brings, so the crystal may be unstable against one.", "The values with spin–orbit coupling rest on a further run, with no atom moved and the spins started along c. All the others leave it out.", "The hull is built from a list of measured and predicted phases of these elements, in the same method. Most of those were relaxed by a learned potential and then loosely by DFT, which in a few left the potential's cell as it was.", "In our tests the cohesive energies of 22 transition metals missed by 0.4 eV per atom on average, and a compound carries its elements' errors in proportion.", "The states at the Fermi level are averaged over about 0.1 eV.", "A label such as Mo1 counts that element's sites, in the structure's order.", "The formation energy is relative to bcc W, bcc Mo and ferromagnetic bcc Fe.", "Our list of phases has no other structure of this formula, so none was compared.", "r²SCAN puts the magnetic metals Cr, Fe and Co too low in energy beside many of their compounds, so one that has been made can seem unstable, most of all where that element is among its competing phases. In our tests, the formation energies of CoSb, Co₂P, Zr₂Co, HfCo₂, FeGe, FeSi and Cr₃Si lay about 0.1 to 0.2 eV per atom above measured ones, but those of Pt's alloys with Cr or Fe (CrPt₃, FePt, FePt₃ and Fe₃Pt) lay about as far below.", "r²SCAN can give a metal moments that are too large, or that the real one lacks, and can choose the wrong order."], "structure": {"cell": {"a": 4.799, "c": 7.823}, "sites": [["W", "1a", 0, 0, 0], ["Mo", "1a", 0, 0, 0.3783], ["Mo", "1b", "1/3", "2/3", 0.4999], ["Mo", "1b", "1/3", "2/3", 0.8794], ["Fe", "1c", "2/3", "1/3", 0.4394], ["Fe", "1c", "2/3", "1/3", 0.9394], ["Fe", "3d", 0.497, 0.503, 0.1891], ["Fe", "3d", 0.8364, 0.1636, 0.6898]], "relaxed_in": "r²SCAN", "before_relaxation": {"source": "a calculated one from the Alexandria database", "space_group": "P3m1", "cell": {"a": 4.671, "c": 7.793}, "sites": [["W", "1a", 0, 0, 0], ["Mo", "1a", 0, 0, 0.3613], ["Mo", "1b", "1/3", "2/3", 0.5004], ["Mo", "1b", "1/3", "2/3", 0.8609], ["Fe", "1c", "2/3", "1/3", 0.4311], ["Fe", "1c", "2/3", "1/3", 0.9309], ["Fe", "3d", 0.4963, 0.5037, 0.1808], ["Fe", "3d", 0.8372, 0.1628, 0.6811]]}}, "values": {"formation_energy_eV_per_atom": 0.139, "energy_above_hull_meV_per_atom": 140, "cohesive_energy_eV_per_atom": 5.04, "band_gap_eV": 0.0, "states_at_fermi_level_per_eV_per_atom": 0.69, "unenhanced_sommerfeld_coefficient_mJ_per_K2_per_mol_of_atoms": 1.62, "density_g_per_cm3": 9.78, "volume_Å3_per_atom": 13.0, "magnetic_order": "ferromagnetic", "kind_of_order_is_decided_in_this_method": true, "net_moment_μB_per_formula_unit": 21.29, "formation_energy_with_spin_orbit_eV_per_atom": 0.141, "band_gap_with_spin_orbit_eV": 0.0, "states_at_fermi_level_with_spin_orbit_per_eV_per_atom": 0.69, "dimensions_of_bonding": 3, "is_polar": true, "nearest_neighbours_Å": {"Fe–Fe": 2.36, "Mo–Fe": 2.78, "W–Fe": 2.78}, "neighbours": {"W": "12 Fe (3 at 2.78, 3 at 2.81 and 6 at 2.82 Å) and 4 Mo (3 at 2.93 and 1 at 2.96 Å)", "Mo1": "12 Fe (3 at 2.79, 3 at 2.81 and 6 at 2.82 Å), 3 Mo at 2.93 Å and 1 W at 2.96 Å", "Mo2": "12 Fe (3 at 2.79, 3 at 2.81 and 6 at 2.82 Å) and 4 Mo (3 at 2.93 and 1 at 2.97 Å)", "Mo3": "12 Fe (3 at 2.78, 3 at 2.81 and 6 at 2.82 Å), 3 W at 2.93 Å and 1 Mo at 2.97 Å", "Fe1": "6 Fe at 2.41 Å and 6 Mo at 2.81 Å [icosahedron]", "Fe2": "6 Fe at 2.41 Å, 3 Mo at 2.81 Å and 3 W at 2.81 Å [icosahedron]", "Fe3": "6 Fe (2 at 2.36, 2 at 2.41 and 2 at 2.44 Å), 4 Mo (1 at 2.78, 1 at 2.79 and 2 at 2.82 Å) and 2 W at 2.82 Å [icosahedron]", "Fe4": "6 Fe (2 at 2.36, 2 at 2.41 and 2 at 2.44 Å), 1 W at 2.78 Å and 5 Mo (1 at 2.79 and 4 at 2.82 Å) [icosahedron]"}, "lowest_mixture_of_other_formulas": [{"formula": "Fe", "share_of_atoms": 0.667}, {"formula": "WMo", "space_group": "Pm-3m", "share_of_atoms": 0.167, "formation_energy_eV_per_atom": -0.008, "structure_is_from": "OQMD"}, {"formula": "Mo", "share_of_atoms": 0.167}], "energy_above_that_mixture_meV_per_atom": 140}, "notes_on_the_results": {"notes": ["The relaxed crystal is itself among the listed phases, one from Alexandria."]}, "run_times": {"relaxation_and_ground_state": ["The learned potential PET-OMat, first guess at the structure, which DFT may not use (12 atoms): 11 s on 4 vCPUs (AMD EPYC).", "r²SCAN single point, 11 runs (12 atoms): from 16 s (75 k-points, spin-polarised) to 30 s (243 k-points, spin-polarised, light settings) on 4 vCPUs (AMD EPYC), summing to 4.6 min.", "r²SCAN single point, 13 runs (spin-polarised): from 18 s to 67 s (both of those: 24 atoms, 144 k-points, light settings) on 16 vCPUs (AMD EPYC), summing to 5.8 min.", "r²SCAN relaxation, 3 runs (spin-polarised): from 22 s (12 atoms, 288 k-points, 7 steps) to 32 s (24 atoms, 144 k-points, 6 steps) on 16 vCPUs (AMD EPYC), summing to 81 s.", "r²SCAN single point with band energies (12 atoms, 864 k-points, bands at 190 k-points, spin-polarised): 45 s on 16 vCPUs (AMD EPYC).", "r²SCAN single point with density of states (12 atoms, 144 k-points, 1,152-point k-mesh for the density of states, spin-polarised): 25 s on 16 vCPUs (AMD EPYC).", "r²SCAN+SOC single point with density of states (12 atoms, 144 k-points, 1,152-point k-mesh for the density of states): 78 s on 16 vCPUs (AMD EPYC).", "Together these used 2.9 vCPU-hours."]}}